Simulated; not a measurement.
{"formula": "TiCoPtAl", "space_group": "F-43m", "property": "magnetic ground state among collinear orders", "method": {"name": "r²SCAN", "program": "dft", "known_error": "On metals of V to Ni other than oxides and halides in our tests, it told rightly whether a magnet has a net moment or is an antiferromagnet in 82 of 96, made strong magnets' net moments 14% too large on average, and gave moments to 13 of 22 that have no magnetic order. Its competing phases and elements may have used any of our builds. Put on one zero, their energies agreed within 0.13 meV per atom in nine of ten, but about one magnetic run in fifty ended in another state."}, "notes": ["The moments are spins alone, and a site's is that within a sphere whose radius is about 0.4 of its atom's shortest bond.", "The values with spin–orbit coupling rest on a further run, with no atom moved and the spins started along c. All the others leave it out.", "The polarisation is averaged over about 0.1 eV.", "In our tests r²SCAN made most magnetic metals' net moments too large, a few by over half. A weak moment can be several times too large, and even a large one may not be real."], "caution": "Some of these results are doubtful; see the notes after them.", "structure": {"cell": {"a": 6.067}, "sites": [["Ti", "4a", 0, 0, 0], ["Co", "4c", 0.25, 0.25, 0.25], ["Pt", "4d", 0.75, 0.75, 0.75], ["Al", "4b", 0.5, 0.5, 0.5]], "relaxed_in": "r²SCAN", "starting_structure": "a calculated one from the Open Quantum Materials Database"}, "values": {"magnetic_order": "ferromagnetic", "kind_of_order_is_decided_in_this_method": false, "net_moment_μB_per_formula_unit": 2.0, "magnetisation_T": 0.42, "site_moments_μB": {"Ti": 0.15, "Co": 1.69, "Pt": 0.2}, "spin_polarisation_at_fermi_level_percent": 94, "whole_band_gap_of_the_insulating_spin_eV": 0.8, "with_spin_orbit": {"sizes_of_spin_moments_μB": {"Ti": 0.15, "Co": 1.69, "Pt": 0.19}, "net_spin_moment_μB_per_formula_unit": 1.99}, "without_it_on_the_same_k_points": {"sizes_of_spin_moments_μB": {"Ti": 0.15, "Co": 1.69, "Pt": 0.2}, "net_spin_moment_μB_per_formula_unit": 2.0}, "list_of_orders": [{"order": "parallel spins", "energy_meV_per_magnetic_atom": 0}, {"order": "spins opposed in half of the Co–Co pairs at 4.29 Å and all at 6.07 Å", "energy_meV_per_magnetic_atom": 4.1}, {"order": "spins opposed in 7/12 of the Co–Co pairs at 4.29 Å and half at 6.07 Å", "energy_meV_per_magnetic_atom": 9.9}, {"order": "spins opposed in 2/3 of the Co–Co pairs at 4.29 Å and 1/3 at 6.07 Å", "energy_meV_per_magnetic_atom": 10.1}]}, "ground_state": {"method": "r²SCAN", "program": "dft", "energy_above_hull_meV_per_atom": 0}, "notes_on_the_results": {"notes": ["By their coarse meshes of k-points, the list's energies can be several meV off.", "The magnetic order is undecided, since the lowest states are too close to rank with confidence. One of them has opposed spins and no net moment, and the values are for another.", "This is the lowest state found from six collinear starts. The list's distances and energies, per Co, are from rougher runs with fewer k-points, on the structure relaxed from parallel spins. With the full k-points, and relaxed only where that promised a gain, the best other state lies 3.2 meV per Co higher. The gap depends on the order: in r²SCAN and on the same k-points, another state, with opposed spins and no net moment, has a gap of 0.21 eV. The list leaves out further states, from +17.9 up.", "It is a half-metal, with its gap in the minority spin. The polarisation's average reaches an edge of that gap, so the polarisation isn't a half-metal's 100% in the other spin, and the crystal may only be near one."]}}